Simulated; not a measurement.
{"formula": "Pd2AlBi", "space_group": "P4/mmm", "property": "electric field gradients and quadrupole couplings", "method": {"name": "r²SCAN", "program": "our DFT code", "known_error": "In our tests on 74 crystals, 83 quadrupole couplings of various elements lay typically 10% from the measured ones, and within 25% four times in five, though small ones can be far off."}, "notes": ["The gradients are for atoms at rest. Vzz is the tensor's principal value of largest size. A coupling is the size of eQVzz/h, for the isotope's tabulated quadrupole moment Q (Stone, IAEA, INDC(NDS)-0833, 2021, and for Bi arXiv:2503.19488). The gradients are calculated with harder PAW data than usual, which can change the gradients at elements other than Bi by about a tenth.", "Spin–orbit coupling is left out, which can move the gradients at and beside Bi. In our tests it moved some heavy elements' by next to nothing, and Bi's in Bi₂Se₃ by over half.", "The gradient at Pd is what is left of large parts that cancel. In our repeats of gradients over 0.3 × 10²¹ V/m² that passed our other checks, our DFT code's and VASP's sizes differed by over a quarter at 3 of 36 sites of Pd and 12 of 55 of Pt."], "caution": "Some of these results are doubtful; see the notes after them.", "values": {"sites": {"Pd": {"Vzz_1e21_V_per_m2": -1.79, "asymmetry": 0.0, "isotope": "105Pd", "quadrupole_coupling_size_MHz": 28.6, "highest_NQR_line_MHz": 8.58}, "Al": {"Vzz_1e21_V_per_m2": 0.94, "asymmetry": 0.0, "isotope": "27Al", "quadrupole_coupling_size_MHz": 3.32, "highest_NQR_line_MHz": 0.996}, "Bi": {"Vzz_1e21_V_per_m2": 11.2, "asymmetry": 0.0, "Vzz_axis": "along c", "isotope": "209Bi", "quadrupole_coupling_size_MHz": 114, "highest_NQR_line_MHz": 19.1}}}, "structure": {"cell": {"a": 3.145, "c": 7.249}, "sites": [["Pd", "2g", 0, 0, 0.1926], ["Al", "1c", 0.5, 0.5, 0], ["Bi", "1d", 0.5, 0.5, 0.5]], "relaxed_in": "r²SCAN", "starting_structure": "a calculated one from the Alexandria database"}, "ground_state": {"method": "r²SCAN", "program": "our DFT code", "energy_above_hull_meV_per_atom": 123, "magnetic_order": "none"}, "notes_on_the_results": {"notes": ["By Löwdin's projections, Bi's p orbital along the axis of Vzz holds 1.06 electrons, and the two across it 1.02 each on average. These counts move charge from anions to cations, so they compare only between sites with like neighbours, and to about 0.03 electron. In our tests an imbalance of under 0.2 electron followed the gradient poorly.", "At Pd and Al, a coarser mesh of k-points may change the gradient by up to a quarter, or by 0.04 × 10²¹ V/m² where it is small."]}, "run_times": {"this_property": ["Our DFT code, r²SCAN single point with electric field gradients (4 atoms, 13,750 k-points, 800 eV cutoff): 27 s on 16 vCPUs (AMD EPYC).", "Our DFT code, r²SCAN single point with electric field gradients (4 atoms, 5,184 k-points, 800 eV cutoff): 60 s on 4 vCPUs (Intel Xeon).", "Our DFT code, r²SCAN single point (4 atoms, 2,904 k-points): 20 s on 4 vCPUs (Intel Xeon).", "Together these used 13 vCPU-minutes."]}}